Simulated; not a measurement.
{"material": "amorphous Al₆₂.₅Cu₂₅Fe₁₂.₅", "nominal_atomic_percent": {"Al": 62.5, "Cu": 25.0, "Fe": 12.5}, "how_its_cells_were_made": "The learned potential PET-OMat-S 1.0 cooled 6 melts of about 101 atoms (starting temperature 1500 to 1700 K) at 17 to 51 K/ps, with its pressure corrected to DFT's, to 45% of their starting temperature, and then to 300 K in a few ps. VASP, in r²SCAN at one k-point, with collinear spin from a ferromagnetic start, then relaxed each glass's atoms and volume at 0 K. So fast a quench leaves more disorder than a real glass has, and the composition may really crystallise or unmix.", "cell": "Number 3 of 6. One cell's values scatter about the glass's.", "atoms_in_the_cell": {"Al": 64, "Cu": 26, "Fe": 13}, "structure": {"method": "A learned potential's quench, relaxed in r²SCAN by VASP.", "cubic_cell_side_angstrom": 11.308, "positions_angstrom": {"Al": [[10.33, 3.33, 6.66], [9.39, 1.58, 9.33], [8.07, 2.11, 6.84], [7.34, 10.28, 9.84], [2.37, 0.27, 4.14], [6.42, 1.55, 1.92], [2.38, 8.94, 2.12], [6.21, 3.82, 7.73], [4.84, 4.06, 9.97], [10.1, 10.42, 10.19], [9.09, 4.3, 9.29], [5.99, 4.18, 1.35], [5.33, 1.85, 6.19], [5.83, 9.94, 2.74], [8.27, 9.59, 0.89], [7.77, 5.78, 0.02], [8.26, 8.95, 3.49], [8.53, 3.21, 0.38], [5.51, 3.16, 3.88], [4.71, 9.0, 0.31], [6.88, 7.31, 1.97], [2.61, 0.94, 9.73], [1.49, 4.06, 2.8], [1.26, 5.42, 11.08], [6.83, 5.99, 5.89], [0.24, 7.69, 0.76], [3.06, 6.11, 9.28], [3.33, 4.35, 0.85], [10.68, 9.67, 2.53], [1.66, 6.74, 4.38], [11.2, 3.29, 10.59], [10.73, 5.93, 2.73], [0.89, 7.81, 9.33], [9.35, 7.83, 10.34], [8.15, 3.92, 4.71], [1.71, 2.01, 0.82], [9.88, 1.4, 4.64], [5.28, 8.25, 9.1], [4.84, 11.15, 9.97], [0.83, 10.52, 8.48], [4.32, 7.18, 2.6], [1.39, 4.13, 5.57], [4.47, 10.54, 7.43], [5.95, 8.36, 6.62], [6.59, 1.8, 10.27], [0.59, 7.84, 6.58], [5.04, 6.43, 11.17], [2.84, 1.24, 6.95], [6.46, 10.59, 5.39], [4.29, 6.72, 5.23], [3.19, 8.12, 7.3], [9.84, 6.53, 8.03], [3.97, 9.38, 4.69], [7.04, 6.15, 8.8], [8.72, 8.31, 6.09], [3.28, 3.85, 7.71], [10.18, 5.72, 5.51], [8.67, 10.69, 7.48], [0.7, 2.16, 8.3], [0.81, 4.89, 8.31], [3.8, 0.04, 1.53], [10.52, 0.88, 1.38], [11.02, 10.33, 5.95], [1.58, 10.1, 11.17]], "Cu": [[1.33, 9.29, 4.3], [3.52, 2.38, 2.47], [3.57, 4.9, 3.59], [10.15, 5.43, 0.16], [8.36, 6.63, 4.02], [8.43, 4.92, 2.25], [4.84, 6.12, 7.61], [4.37, 2.06, 0.12], [8.76, 2.44, 2.68], [2.07, 6.31, 2.0], [0.78, 1.65, 5.76], [3.1, 9.43, 9.41], [4.85, 0.68, 3.96], [6.52, 0.52, 8.02], [2.24, 10.25, 6.36], [6.08, 5.5, 3.56], [3.17, 2.56, 4.88], [7.27, 1.5, 4.47], [10.55, 7.93, 4.33], [10.7, 3.56, 1.68], [8.82, 10.68, 5.05], [10.68, 3.73, 4.14], [4.67, 4.4, 5.79], [0.64, 1.82, 3.21], [7.8, 8.43, 8.36], [8.39, 0.01, 2.68]], "Fe": [[2.33, 3.39, 9.97], [0.32, 0.91, 10.38], [8.37, 0.69, 0.19], [9.3, 7.54, 1.54], [1.33, 11.09, 1.99], [2.4, 5.96, 6.66], [8.42, 4.74, 7.12], [10.3, 8.9, 8.18], [2.61, 7.61, 11.26], [6.21, 10.93, 0.58], [6.92, 7.95, 10.83], [6.05, 8.05, 4.21], [4.58, 1.99, 8.7]]}}, "density": {"method": "The volume that VASP's r²SCAN gave after the learned potential's quench.", "known_error": "Against 31 measured amorphous metals it was 3% high on average, and its root-mean-square error in a change was 9%.", "g_per_cm3": 4.71}}